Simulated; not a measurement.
{"material": "amorphous Si₅₀Na₃₅K₁₅ oxide", "nominal_atomic_percent": {"K": 6.67, "Na": 15.56, "O": 55.56, "Si": 22.22}, "how_its_cells_were_made": "The learned potential PET-MAD-S 1.6 cooled 6 melts of about 99 atoms (starting temperature 3500 to 3800 K) at 76 to 84 K/ps, with its pressure corrected to DFT's, to 45% of their starting temperature, and then to 300 K in a few ps. VASP, in r²SCAN+rVV10 without spin, then relaxed each glass's atoms and volume at 0 K. Springs kept the hot anions from pairing. So fast a quench leaves more disorder than a real glass has, and the composition may really crystallise or unmix.", "cell": "Number 3 of 6. One cell's values scatter about the glass's.", "atoms_in_the_cell": {"K": 7, "Na": 15, "O": 55, "Si": 22}, "structure": {"method": "A learned potential's quench, last relaxed in r²SCAN+rVV10 by our DFT code.", "cubic_cell_side_angstrom": 11.36, "positions_angstrom": {"K": [[10.01, 9.04, 5.7], [7.8, 8.28, 1.88], [1.89, 4.43, 11.23], [6.11, 11.05, 11.28], [5.9, 8.26, 7.69], [7.66, 5.52, 7.0], [0.16, 6.66, 3.44]], "Na": [[2.75, 6.08, 6.12], [0.57, 3.11, 4.03], [4.97, 2.73, 1.28], [6.23, 10.96, 5.19], [4.94, 7.7, 10.6], [10.18, 0.14, 3.11], [2.09, 1.22, 1.41], [2.49, 10.63, 10.31], [10.41, 7.22, 8.89], [1.6, 6.98, 9.51], [7.34, 5.71, 11.14], [7.7, 1.13, 7.57], [2.53, 9.38, 7.06], [8.53, 4.23, 2.31], [10.67, 10.12, 8.6]], "O": [[4.73, 3.62, 9.88], [8.91, 3.76, 10.28], [10.7, 10.89, 0.77], [0.1, 9.68, 3.57], [11.24, 6.22, 10.79], [4.01, 9.83, 8.88], [2.23, 4.98, 4.23], [0.82, 6.23, 7.31], [10.71, 8.25, 1.12], [10.64, 1.27, 6.07], [8.49, 2.67, 5.72], [9.32, 6.08, 1.44], [1.57, 9.65, 1.3], [10.63, 0.75, 9.75], [3.92, 8.26, 5.75], [8.84, 8.76, 8.32], [6.1, 10.97, 7.44], [0.55, 9.27, 10.25], [4.88, 7.26, 3.52], [5.89, 2.79, 7.67], [4.72, 9.84, 3.64], [8.13, 0.38, 4.32], [6.26, 5.16, 3.07], [2.48, 8.44, 3.48], [8.82, 1.38, 0.2], [4.3, 0.84, 4.54], [1.73, 1.38, 10.62], [10.96, 3.92, 6.16], [4.49, 0.54, 1.82], [4.67, 1.01, 9.26], [0.59, 10.45, 6.83], [8.82, 10.34, 10.43], [5.79, 4.27, 5.52], [0.09, 3.26, 9.63], [3.54, 6.06, 9.86], [9.5, 2.64, 8.01], [1.75, 1.2, 5.48], [9.92, 6.35, 5.82], [3.8, 5.35, 2.01], [9.99, 5.13, 8.23], [9.63, 2.43, 3.37], [2.11, 3.26, 2.2], [1.06, 1.45, 8.0], [6.95, 2.72, 3.68], [2.4, 11.06, 3.23], [8.96, 7.62, 10.69], [7.08, 3.39, 0.75], [4.27, 4.89, 7.58], [4.38, 3.39, 3.49], [3.57, 0.19, 6.98], [5.85, 6.86, 1.07], [6.15, 5.82, 9.18], [6.96, 2.0, 9.86], [6.72, 8.88, 10.13], [3.69, 2.75, 6.23]], "Si": [[4.88, 3.68, 6.73], [4.69, 5.21, 9.2], [8.26, 8.86, 9.81], [9.94, 2.68, 6.43], [8.34, 1.95, 4.19], [0.7, 0.64, 6.62], [10.12, 6.89, 0.32], [0.63, 1.69, 9.55], [1.54, 9.69, 2.97], [5.85, 3.86, 3.94], [3.01, 4.27, 3.04], [4.67, 11.09, 8.15], [3.98, 8.43, 4.18], [4.03, 11.28, 3.19], [5.17, 6.2, 2.32], [5.51, 2.38, 9.21], [10.86, 5.51, 6.78], [9.74, 0.18, 10.98], [10.01, 3.77, 9.1], [0.2, 9.45, 0.44], [7.93, 2.67, 11.03], [3.34, 1.24, 5.79]]}}, "density": {"method": "The volume that VASP's r²SCAN+rVV10 gave after the learned potential's quench.", "known_error": "It was 4% from the measured density (root mean square) in 45 oxide glasses and dense films.", "g_per_cm3": 2.4}, "thermal_conductivity": {"method": "Calculated by the harmonic theory of Allen and Feldman, in r²SCAN+rVV10 without spin, by our plane-wave PAW DFT code. That relaxed the cell's atoms again at its volume, to 0.003 eV/Å, and found its force constants by perturbation theory, at 500 eV and Γ. They were interpolated to 4×4×4 wavevectors, with the long-ranged forces of the Born charges. A mode's diffusivity sums its couplings to the others by the heat flux, and we gave that sum's delta function a Gaussian's standard deviation of 1.1 meV, which is four spacings of the lower half of the modes. The modes have Bose–Einstein statistics, and the structure is frozen at every temperature. Anharmonicity, the long free paths of sound waves, any electrons' heat and a film's interfaces are left out.", "known_error": "It usually reads low, and it failed its check on films. For about 55 bulk oxide glasses at room temperature, it gave a median 0.8 of the measured value, and 0.65 to 1.1 for eight in ten. About a quarter of those were measured as diffusivities, which we multiplied by our own heat capacities. For 19 oxide and nitride films the median was 0.8 too, but that range was 0.5 to 1.6, and it predicted the changes between one laboratory's films no better than assuming none. In–Zn and In–Ga–Zn oxides read 0.45 to 0.75, and no oxide of Hf or Zr could be checked. Other temperatures are nearly unchecked, and the cold values can be much lower still, as Si₃N₄'s was at 100 K.", "at_300_k_w_per_m_k": 0.598, "along_x_y_and_z_at_300_k_w_per_m_k": [0.615, 0.636, 0.544], "by_temperature_w_per_m_k": {"100 K": 0.364, "150 K": 0.464, "200 K": 0.525, "250 K": 0.567, "300 K": 0.598, "400 K": 0.641, "500 K": 0.668, "600 K": 0.686}}, "dielectric_response": {"method": "Perturbation theory in r²SCAN+rVV10 by our DFT code, on a shifted 2×2×2 mesh, with the ions' part from the harmonic modes at Γ. One soft mode can dominate that part in a cell.", "known_error": "These weren't themselves checked against measurements. In 356 oxide cells both constants were a median 2% above those of a method in VASP, whose static constant erred by about 25% against measured oxides. That one was 1.6 to 1.8 times too high for five of nine films with much La or Zr, and only 0.4 to 0.6 of the four highest measured constants, those of Nb₂O₅, SrTa₂O₆, LaLuO₃ and a bismuth borate.", "electronic_dielectric_constant": 2.24, "static_dielectric_constant": 6.1, "mean_born_charges_e": {"K": 1.16, "Na": 1.04, "O": -1.6, "Si": 2.91}}, "run_times": ["r²SCAN+rVV10 relaxation, perturbation theory with a field and Allen–Feldman sums in our DFT code (99 atoms): 461 s on 16 vCPUs (AMD EPYC)."]}